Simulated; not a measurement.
{"formula": "Rb2Ag2HfSe4", "space_group": "C222", "property": "relaxed structure and formation energy", "method": {"name": "r²SCAN+rVV10", "program": "dft"}, "notes": ["A learned potential took the relaxation's first steps, and DFT finished it. No distortion of lower symmetry was looked for, except any that an order of spins or orbitals brings, so the crystal may be unstable against one.", "The values with spin–orbit coupling rest on a further run, with no atom moved. All the others leave it out.", "The hull is built from a list of measured and predicted phases of these elements, in the same method. Most of those were relaxed by a learned potential and then loosely by DFT, which in a few left the potential's cell as it was.", "In our tests the cohesive energies of 22 transition metals missed by 0.4 eV per atom on average, and a compound carries its elements' errors in proportion.", "A label such as Ag1 counts that element's sites, in the structure's order.", "The formation energy is relative to bcc Rb, fcc Ag, hcp Hf and trigonal Se.", "Our list of phases has no other structure of this formula, so none was compared.", "r²SCAN+rVV10 puts Cu's and Ag's filled d levels too high, so such a compound's gap is typically 0.6 to 1.1 eV too narrow, and can close."], "values": {"formation_energy_eV_per_atom": -1.111, "energy_above_hull_meV_per_atom": 0, "cohesive_energy_eV_per_atom": 3.94, "band_gap_eV": 2.08, "gap_is_direct": false, "least_direct_gap_eV": 2.43, "density_g_per_cm3": 5.54, "volume_Å3_per_atom": 29.33, "magnetic_order": "none", "formation_energy_with_spin_orbit_eV_per_atom": -1.109, "band_gap_with_spin_orbit_eV": 2.07, "least_direct_gap_with_spin_orbit_eV": 2.42, "dimensions_of_bonding": 3, "is_polar": false, "nearest_neighbours_Å": {"Hf–Se": 2.53, "Ag–Se": 2.66, "Rb–Se": 3.56}, "neighbours": {"Rb": "8 Se at 3.56 to 3.75 Å [RbSe₈ cube]", "Ag1": "4 Se at 2.66 Å and 2 Hf at 3.10 Å [AgSe₄ tetrahedron, angles 103 to 115°]", "Ag2": "4 Se at 2.67 Å and 2 Hf at 3.08 Å [AgSe₄ tetrahedron, angles 103 to 115°]", "Hf": "4 Se at 2.53 Å and 4 Ag (2 at 3.08 and 2 at 3.10 Å) [HfSe₄ tetrahedron]", "Se": "1 Hf at 2.53 Å, 2 Ag at 2.66 and 2.67 Å and 4 Rb at 3.56 to 3.75 Å"}, "lowest_mixture_of_other_formulas": [{"formula": "RbAg3Se2", "space_group": "C2/m", "share_of_atoms": 0.333, "formation_energy_eV_per_atom": -0.509, "structure_is_from": "the Materials Project"}, {"formula": "Rb2HfSe3", "space_group": "Pnma", "share_of_atoms": 0.333, "formation_energy_eV_per_atom": -1.569, "structure_is_from": "Alexandria"}, {"formula": "RbAgHfSe3", "space_group": "P2_1/m", "share_of_atoms": 0.333, "formation_energy_eV_per_atom": -1.248, "structure_is_from": "OQMD"}], "energy_above_that_mixture_meV_per_atom": -2}, "structure": {"cell": {"a": 6.193, "b": 13.818, "c": 6.169}, "sites": [["Rb", "4k", 0.25, 0.25, 0.266], ["Ag", "2a", 0, 0, 0], ["Ag", "2c", 0.5, 0, 0.5], ["Hf", "2b", 0, 0.5, 0], ["Se", "8l", 0.2316, 0.39, 0.7692]], "relaxed_in": "r²SCAN+rVV10", "before_relaxation": {"source": "a calculated one, made by putting other elements into a structure from the Materials Project or the Crystallography Open Database and relaxing it with the learned potential PET-OMat", "space_group": "C222", "cell": {"a": 6.321, "b": 14.2, "c": 6.297}, "sites": [["Rb", "4k", 0.25, 0.25, 0.2604], ["Ag", "2a", 0, 0, 0], ["Ag", "2c", 0.5, 0, 0.5], ["Hf", "2b", 0, 0.5, 0], ["Se", "8l", 0.2278, 0.3923, 0.7725]]}}, "notes_on_the_results": {"notes": ["Through its 4 Se, each Ag shares edges with 2 Hf, and corners with 4 Ag (Ag–Se–Ag 110°). Through its 4 Se, Hf shares edges with 4 Ag. That count leaves out Rb.", "The relaxed crystal is itself among the listed phases, one from OQMD.", "No moments survive from a start with parallel spins.", "The band gap is indirect, from the zone-boundary point k = (0, 0, 0.5) to Γ. The least direct gap lies at Γ. Here k is in the reciprocal axes of the conventional cell."], "on_the_method": {"known_error": "On compounds with a large volume per atom in our tests, it missed measured formation enthalpies by 0.06 eV per atom and volumes by 1.7% on average. Its competing phases and elements may have used any of our builds. Put on one zero, their energies agreed within 0.13 meV per atom in nine of ten, but about one magnetic run in fifty ended in another state."}}, "run_times": {"relaxation_and_ground_state": ["r²SCAN+rVV10 single point, 3 runs (9 atoms): from 14 s (36 k-points) to 30 s (144 k-points) on 4 vCPUs (Intel Xeon), summing to 65 s.", "r²SCAN+rVV10 relaxation (9 atoms, 36 k-points, 5 steps): 27 s on 4 vCPUs (Intel Xeon).", "r²SCAN+rVV10 single point with band energies (9 atoms, 36 k-points, bands at 63 k-points): 18 s on 16 vCPUs (Intel Xeon).", "r²SCAN+rVV10 single point with band energies, 2 runs (9 atoms, 36 k-points): 16 s (bands at 7 k-points) and 25 s (bands at 31 k-points) on 4 vCPUs (Intel Xeon).", "r²SCAN+rVV10+SOC single point with band energies (9 atoms, 36 k-points, bands at 11 k-points): 29 s on 16 vCPUs (Intel Xeon).", "Together these used 21 vCPU-minutes."]}}